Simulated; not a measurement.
{"formula": "RbY(TeO3)2", "space_group": "Pnma", "property": "refractive index and optical absorption", "method": {"name": "r²SCAN by independent particles, moved to HSE06's gap, without excitons, local fields, phonons or spin–orbit coupling", "program": "dft", "known_error": "In our tests on 54 crystals with direct gaps over 1.2 eV, it missed the refractive index measured below the gap by 3% on average, while Abbe numbers were about a quarter too high, and absorption near the edge was often only half the measured."}, "notes": ["Local fields, which are strong in a molecule or a molecular ion, would lower the index most along its bonds, and can halve the birefringence. If p, d or f levels of Te form a band edge, spin–orbit coupling mixes them, which can brighten a weak or forbidden transition, though not one that parity forbids, and can shrink the spread between polarisations.", "The remaining notes are on the crystal's structure and ground state.", "The gap in r²SCAN is typically 20 to 30% too narrow, by our tests."], "structure": {"cell": {"a": 13.821, "b": 6.062, "c": 8.679}, "sites": [["Rb", "4c", 0.1338, 0.25, 0.0045], ["Y", "4c", 0.4073, 0.25, 0.7875], ["Te", "4c", 0.1954, 0.25, 0.506], ["Te", "4c", 0.4232, 0.25, 0.2165], ["O", "4c", 0.3273, 0.25, 0.5571], ["O", "4c", 0.4778, 0.25, 0.0203], ["O", "8d", 0.0081, 0.5143, 0.8003], ["O", "8d", 0.1985, 0.0131, 0.3691]], "relaxed_in": "r²SCAN", "starting_structure": "a measured one from the Crystallography Open Database"}, "values": {"refractive_index_at_long_wavelengths": 1.86, "electronic_permittivity": 3.45, "refractive_index_at_589_nm": 1.9, "refractive_index_at_589_nm_by_polarisation": {"along a": 1.84, "along b": 1.95, "along c": 1.9}, "birefringence_at_long_wavelengths": 0.099, "birefringence_at_589_nm": 0.112, "abbe_number": 29, "onset_of_direct_absorption_at_1_per_μm_eV": 4.63, "onset_above_band_gap_eV": 0.34, "onset_of_direct_absorption_at_10_per_μm_eV": 4.85, "direct_absorption_at_589_nm_per_μm": 0, "efficiency_of_an_ideal_solar_cell_0.5_μm_thick_by_direct_absorption_percent": 0.0}, "ground_state": {"method": "r²SCAN", "program": "dft", "energy_above_hull_meV_per_atom": 0, "magnetic_order": "none"}, "notes_on_the_results": {"notes": ["Every transition is moved up by 0.79 eV, which makes the least direct gap 4.29 eV, as in HSE06. That is also its band gap.", "The transition across r²SCAN's least direct gap, at Γ, is forbidden or nearly so: its Kane energy 2|p|²/m is under 0.01 eV. The first transition at that point whose mean Kane energy is 1 eV or more lies 0.58 eV higher.", "Direct absorption that is under 1 per μm, but can still matter in a thick piece, begins at the least direct gap of 4.29 eV.", "Some polarisation reaches 1 per μm at 4.56 eV, and at 4.89 eV all of them do, a spread of 0.33 eV. By axis, it is first reached at 4.89 eV along a, 4.56 eV along b and 4.83 eV along c.", "Up to 11 eV, the mean ε₂, smoothed by 0.1 eV, has peaks of 3.5 at 6.6 eV and 4.7 at 8.8 eV.", "The onsets share the error of HSE06's gap. In our tests on crystals other than halides to which it gave 4 to 6 eV, HSE06 missed 14 measured band gaps by 0.4 eV on average, nearly always too narrow, and 28 edges of absorption by as much, either way."]}, "run_times": {"this_property": ["HSE06 single point with band energies (40 atoms, 8 k-points, bands at 4 k-points): 28 s on 32 vCPUs (AMD EPYC).", "r²SCAN single point with independent-particle optics, 2 runs (40 atoms, 24 k-points): 19 s (1 k-point for the optics, 97 empty bands) and 6.1 min (163 empty bands, k·p interpolation between the k-points) on 16 vCPUs (AMD EPYC).", "Together these used 2.0 vCPU-hours."]}}